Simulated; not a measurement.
{"step": "MoOI3* → MoOI2* + I*", "face": "hexagonal MoSi₂(10-11)", "about": "Part of a network of reactions for the thermal atomic layer deposition of MoSi2 on itself. The slab was cut from the crystal at rev-vdW-DF2's lattice (a = 4.612, c = 6.600 Å), and is 6.8 Å thick, with its lowest 45% of atoms held and Si outermost. In rev-vdW-DF2 it had the lowest surface energy, by only 0.7%, of 24 endings of 6 low-index faces that aren't polar, each in its smallest cell, at chemical potentials midway between those of the film's equilibria with its two neighbouring solids. In rev-vdW-DF2's tests of this slab with Cl, CO and an adatom, a finer k-mesh than the energies' moved an energy of adsorption by up to 0.02 eV (1.5%), a wider cell (where the site was the same) by 0.02 eV (1.3%), and more held layers by 0.03 eV (2.0%), where the percentages are of those energies' mean size. The solid MoSi2 of a cycle's reactions is the usual form, against which this one's static energy is +0.028 eV an atom in rev-vdW-DF2. The film is taken to be this form of the crystal, though it may grow in another, or be amorphous.", "method": "Plane-wave PAW DFT in our DFT code. rev-vdW-DF2 made the structures and vibrations, from starts that learned potentials proposed, and r²SCAN+rVV10, optB88-vdW and RPBE are single points on those structures. optB88-vdW is close kin to rev-vdW-DF2, so their agreement shows little, and RPBE has no dispersion, so it binds large fragments too weakly. A star marks what is adsorbed. Each fragment is alone in its cell on a clean face, where a film that grows is crowded and rough. Energies are electronic, with no zero-point energy unless they say so. The slab is Mo18Si42, with its lowest 27 atoms held, in a cell of 1.07 nm² by 22.5 Å, with a dipole correction. Its k-mesh is 2×2 shifted for structures and 3×3 for energies, which are extrapolated from a Gaussian smearing of 0.2 eV. Each energy had a search for lower electronic states. rev-vdW-DF2's also tested for a magnet, and the other methods have spin only where it found one. Wavenumbers are with the slab held still, so by the reduced mass the stretch of a bond to one of its atoms is too low, by up to about half where that atom is much the lighter. Reactants and products are each at their lowest found, and apart, from runs that aren't among those timed here. Atoms count as bonded within 1.22 times the sum of their covalent radii plus 0.1 Å, and hollows of different stacking aren't told apart.", "search": "The learned potential PET-MAD began 18 scans and 40 guesses with the bonds half made, and refined the lowest, which it also tried at 24 other places. Another learned potential climbed from 32 copies of the lowest tops. DFT tried 2 of the lowest paths, and a lower one may exist. Moves between sites and conformers are taken to be faster than the step. One calculator jumped between all these structures, which is the likely cause of any warning on its trajectory's energy.", "known_errors": ["Against 15 barriers of small molecules on Ru, Rh, Ir and NiAl, derived from measurements (three are those of functionals that match molecular beams, one of them RPBE), the mean absolute error was 0.41 eV (46% of the mean size) in rev-vdW-DF2, 0.50 (55%) in r²SCAN+rVV10, 0.35 (39%) in optB88-vdW and 0.16 (18%) in RPBE. On average rev-vdW-DF2 put the 7 from the gas 0.56 eV (77%) too low, the 5 splittings on the surface 0.29 eV (31%) too low and the 3 recombinations 0.28 eV (22%) too high. In rev-vdW-DF2, 29 differences between them of over 0.2 eV (0.87 on average) were 58% off, and 86% had the right sign. So rev-vdW-DF2 missed our pass mark (0.2 eV and 25%, with differences under 50% off and 85% right in sign). RPBE met it. Trends between faces are barely tested. No measured case had a halogen, a precursor or a large ligand, or was on Mo or a silicide.", "In all 26 whole reactions that were checked against tabulated enthalpies (of metal halides, carbonyls and RuO₄), all four methods put the way from the gaseous precursor to the film too far uphill, by a mean 1.6 to 1.9 eV a molecule (47% to 57% of the mean size). Their spread doesn't show this error, and how it's shared among the steps is unknown.", "A random 162 steps were searched again on PET-MAD alone, about three times as hard and from another seed. In rev-vdW-DF2 its top was over 0.1 eV lower (about 14% of a typical barrier) in 24, and that much higher in 11. Only 10 of the lower ones were converged saddles that lead to the products, and those were at most 0.5 eV lower.", "As a test of the program alone, VASP made r²SCAN+rVV10 single points on the same structures for 1099 steps of smaller fragments without spin. Its barriers differed from our DFT code's by a mean 0.004 eV (0.6% of their mean size), and by at most 0.03."], "outcome": "The top is a saddle that was converged on DFT's forces, with a negative curvature along its mode. DFT relaxations from its two sides gave the structures before and after it. Those could stop at 0.05 eV/Å, so either may be a shelf and no true minimum.", "top_above_the_reactants_eV": {"rev-vdW-DF2": 0.01, "r²SCAN+rVV10": 0.03, "optB88-vdW": 0.01, "RPBE": 0.0, "range": "0.03 eV, of values near zero (0.02 eV without RPBE)"}, "reaction_energy_eV": {"rev-vdW-DF2": -0.85, "r²SCAN+rVV10": -0.9, "optB88-vdW": -0.87, "RPBE": -0.87, "range": "0.05 eV, 6% of their mean size (0.05 eV without RPBE)", "signs": "agree"}, "rates": {"about": "By transition-state theory, at kT/h over the highest in free energy of the top and the two sides, with no tunnelling, diffusion or count of equivalent paths. Where two fragments meet, a constant is per site, and is to be multiplied by both coverages. The adsorbate's atoms vibrate harmonically on a rigid slab, with imaginary modes and those under 50 cm⁻¹ raised to that, which understates the entropy of what is loosely bound.", "°C": [200, 300, 400], "forward": {"rev-vdW-DF2_zero_point_change_to_the_top_eV": -0.01, "rev-vdW-DF2_prefactor_over_the_top_at_300_°C_per_s": "2.1e+12", "log10_rate_constant_per_s": {"rev-vdW-DF2": [12.2, 12.3, 12.3], "r²SCAN+rVV10": [12.1, 12.1, 12.2], "optB88-vdW": [12.3, 12.3, 12.3], "RPBE": [12.4, 12.4, 12.4], "range": [0.3, 0.3, 0.2], "range_without_RPBE": [0.2, 0.2, 0.1]}}, "backward": {"rev-vdW-DF2_zero_point_change_to_the_top_eV": -0.01, "rev-vdW-DF2_prefactor_over_the_top_at_300_°C_per_s": "2.8e+12", "log10_rate_constant_per_s": {"rev-vdW-DF2": [3.3, 4.9, 6.0], "r²SCAN+rVV10": [2.6, 4.3, 5.6], "optB88-vdW": [3.1, 4.8, 5.9], "RPBE": [3.3, 4.9, 6.0], "range": [0.7, 0.6, 0.4], "range_without_RPBE": [0.7, 0.6, 0.4]}}}, "in_rev-vdW-DF2": {"apart": {"MoOI3*": "Mo to 2 Mo and 3 Si; I to 1 Si (×3); O to 1 Mo and 1 Si", "MoOI2*": "Mo to 2 Mo and 3 Si; I to 1 Si; O to 1 Mo and 1 Si", "I*": "I to 1 Mo and 1 Si"}, "along_the_path": {"before": {"eV_against_the_top_on_the_structures_mesh": -0.01, "parting_Mo1–I2_Å": 3.04, "bonded": "Mo to 2 Mo and 3 Si; I to 1 Si (×3); O to 1 Mo and 1 Si"}, "top": {"eV_against_the_top_on_the_structures_mesh": 0.0, "parting_Mo1–I2_Å": 3.29, "bonded": "Mo to 2 Mo and 3 Si; I to 1 Si (×3); O to 1 Mo and 1 Si"}, "after": {"eV_against_the_top_on_the_structures_mesh": -0.55, "parting_Mo1–I2_Å": 4.3, "bonded": "Mo to 2 Mo and 3 Si; I to 2 Si; I to 1 Si (×2); O to 1 Mo and 1 Si"}}, "at_the_top": {"bonds_to_the_slab_Å": {"Mo1–Si(s)": [2.51, 2.69, 3.03], "Mo1–Mo(s)": [2.58, 2.83], "I2–Si(s)": [2.53], "I3–Si(s)": [2.95], "I4–Si(s)": [2.8], "O5–Si(s)": [1.73], "O5–Mo(s)": [2.14]}, "own_bonds_Å": {"Mo1–I2": 3.29, "Mo1–I3": 2.88, "Mo1–I4": 2.86, "Mo1–O5": 2.0}, "bader_charge_e": -1.57, "bader_charges_e": {"Mo1": 0.83, "I2": -0.35, "I3": -0.37, "I4": -0.34, "O5": -1.33}, "work_function_eV": {"clean": 5.07, "with_it": 4.95}, "d_band_centre_of_the_bonded_atoms_when_clean_eV": -0.19, "largest_move_of_a_slab_atom_Å": 0.7, "wavenumbers_cm-1": "33i 27 35 53 59 69 86 98 126 145 168 200 343 401 604", "structure_Å": "Mo1 0.00 0.00 0.72; I2 2.38 -1.71 2.21; I3 0.88 1.90 2.70; I4 -1.46 -1.88 2.30; O5 -1.80 0.85 0.50; Mo(s) 0.36 -1.01 -1.63; Mo(s) -0.93 1.91 -1.15; Si(s) 1.55 1.76 -0.17; Si(s) -1.72 -2.20 -0.47; Si(s) 2.39 -0.86 -0.17; Si(s) -3.41 0.38 0.09"}}, "doubts": ["Some of these results are doubtful; see the notes after them."], "notes_on_the_results": {"doubts": ["MoOI3* moves an atom of the slab by 0.77 Å, so it doesn't simply lie on the face as that was cut.", "I* moves an atom of the slab by 0.85 Å, so it doesn't simply lie on the face as that was cut."]}, "run_times": ["a search for a fragment's poses with the learned potential PET-MAD (65 atoms): 505 s on 16 vCPUs (AMD EPYC).", "a search for a step's saddles with the learned potential PET-MAD (65 atoms): 687 s on 16 vCPUs (Intel Xeon).", "rev-vdW-DF2 search for a saddle and its ends in our DFT code, with the learned potential PET-MAD choosing the steps (65 atoms): 430 s on 16 vCPUs (AMD EPYC).", "rev-vdW-DF2 relaxation of a slab in our DFT code (60 atoms): 35 s on 16 vCPUs (Intel Xeon).", "rev-vdW-DF2 single point on a slab in our DFT code, with a search for lower electronic states, 3 runs (60 to 65 atoms): 17 to 202 s each on 16 vCPUs (AMD EPYC).", "r²SCAN+rVV10 single point on a slab in our DFT code, with a search for lower electronic states, 2 runs (60 to 65 atoms): 61 to 145 s each on 16 vCPUs (AMD EPYC, Intel Xeon).", "optB88-vdW single point on a slab in our DFT code, with a search for lower electronic states, 2 runs (60 to 65 atoms): 24 to 101 s each on 16 vCPUs (AMD EPYC, Intel Xeon).", "RPBE single point on a slab in our DFT code, with a search for lower electronic states, 2 runs (60 to 65 atoms): 22 to 34 s each on 16 vCPUs (AMD EPYC, Intel Xeon).", "searches for saddles and their ends with a learned potential, and not DFT (65 atoms): 30 s on one shared H100.", "rev-vdW-DF2 force constants of an adsorbate by finite differences in our DFT code (65 atoms): 340 s on 16 vCPUs (Intel Xeon)."]}